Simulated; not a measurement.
{"formula": "Ti3Zn2Al2", "space_group": "Immm", "property": "orbital make-up of the electronic states", "method": {"name": "r²SCAN, with Löwdin's projections of the states", "program": "our DFT code", "known_error": "In our tests on 61 crystals, our DFT code and VASP agreed within 0.05 eV on a centre and 1 point on a share nine times in ten, but another choice of orbitals often changes a share by 10 to 60% of itself, and typically moves a centre by 0.1 eV, or by 0.3 for an early metal's d and 0.7 for a metal's p."}, "notes": ["Our DFT code projects the states on free atoms' orbitals, made orthogonal by Löwdin's method, and our own script averages over energy, so counts and shares are approximate.", "A shell's centre is the mean energy of the middle 80% of its filled states, over all its element's atoms, and its marks are the means around their 10% and 90% points. Its count includes its share of the bonds, so a formally empty shell has one too.", "In our tests against measurement (in arXiv:1505.05245 and arXiv:2007.11150), r²SCAN put the d states of Zn and Cd 1.6 to 3.2 eV too high.", "Energies are from the Fermi level, and states are counted down to −17 eV. A shell may have gaps between its marks, so its centre is a mean and needn't be a level. Weight in a distant band can pull a mark far out, and the centre too.", "Densities of states are of both spins, and are converged to about 5%, except beside narrow peaks and in dips. Those at the Fermi level are averaged over about 0.1 eV, so beside a steep edge they take in its tail.", "The rest of the states lies in shells that aren't named, such as most elements' outer s, or in no orbital, as between the atoms. Most metals' empty p shells aren't projected on, so their neighbours' counts and shares take in part of that weight."], "caution": "The crystal's structure or ground state is in some doubt; see the notes after the results.", "structure": {"cell": {"a": 2.969, "b": 4.165, "c": 17.877}, "sites": [["Ti", "2a", 0, 0, 0], ["Ti", "4j", 0.5, 0, 0.2945], ["Zn", "4i", 0, 0, 0.4328], ["Al", "4j", 0.5, 0, 0.1416]], "relaxed_in": "r²SCAN", "starting_structure": "a calculated one from the Alexandria database"}, "values": {"filled_shells": {"Ti 3d": {"electrons_per_atom": 3.0, "centre_eV": -1.3, "lower_mark_eV": -4.0, "upper_mark_eV": -0.3}, "Zn 3d": {"electrons_per_atom": 9.9, "centre_eV": -7.49, "lower_mark_eV": -7.9, "upper_mark_eV": -7.0}, "Al 3p": {"electrons_per_atom": 2.8, "centre_eV": -2.83, "lower_mark_eV": -6.6, "upper_mark_eV": -0.9}}, "states_at_the_fermi_level_per_eV_per_atom": 0.52, "mean_states_per_eV_per_atom_in_ranges_from_the_fermi_level": {"−1.5 to 0 eV": 0.77, "−0.3 to 0 eV": 0.67, "0 to 0.3 eV": 0.55, "0 to 1.5 eV": 0.69}, "shares_at_the_fermi_level_percent": {"Ti 3d": 81, "Al 3p": 8, "Zn 3d": 1, "the rest": 11}, "states_at_the_fermi_level_per_eV_per_atom_of_its_element": {"Ti 3d": 0.97, "Zn 3d": 0.015, "Al 3p": 0.14}}, "ground_state": {"method": "r²SCAN", "program": "our DFT code", "energy_above_hull_meV_per_atom": 46, "magnetic_order": "antiferromagnetic"}, "notes_on_the_results": {"notes": ["Within 1.5 eV of the Fermi level the density of states, per eV and atom and averaged over about 0.1 eV, is highest (1.05) at the upper end of that range. Within 1.5 eV of the Fermi level it is lowest (0.52) at the Fermi level.", "The remaining notes are on the crystal's structure and ground state.", "Another structure of this formula, one from Alexandria in space group Cmmm, lies 33 meV per atom below the crystal.", "Only some starts reach its moments, and DFT often gives such a metal moments that the real one lacks, so this one's may not be real.", "In its magnetic order, a distortion strains the crystal by up to 1.3% and shifts atoms by up to 0.08 Å, which is averaged out in the structure that is given."]}, "run_times": {"this_property": ["Our DFT code, r²SCAN single point with density of states (14 atoms, 486 k-points, 2,816-point k-mesh for the density of states, spin-polarised): 5.5 min on 16 vCPUs (Intel Xeon)."]}}